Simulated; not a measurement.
{"series": "The ions of CoH₂₋ₙFₙ, in the gas", "what_changes": "the number of H ligands that F replaces, n", "about": "These values are gathered from the members' own records, and the series may have further members that aren't given here. A pair of members is compared in the methods that have both. The methods disagree on it if two put it in opposite orders, each by more than any stated margin, and it's otherwise too close to tell if one is within that margin. Signs are counted likewise. A percentage is null where the mean size is within the margin. Agreement between methods doesn't show that they're right.", "quantities": [{"quantity": "the vertical ionisation energy, in eV", "methods_and_checks": ["Single points in PySCF, in a triple-zeta basis with diffuse functions (quadruple zeta for CCSD(T)), on ωB97X-D3(BJ) structures, with a shared spin–orbit shift and, unless the value is vertical, zero-point energy. A member may never have been made. The check that follows covers only the members that are marked as within it. On 24 measured vertical ionisation energies of transition metals' compounds (d⁰ and d¹⁰ halides and oxides, metallocenes and two carbonyls), ωB97M-V is off by a mean of 0.22 eV (2.3%), which passes the limit of 5% that was set beforehand, as do its trends."], "members": [{"member": "CoH2", "note": "The run of CoH2⁺ at the neutral's structure with spin–orbit coupling didn't converge in its own spin, so its values lack that shift.", "ωB97M-V": 10.13, "PBE0-D3(BJ)": 9.89, "r²SCAN-D4": 9.84, "B2GP-PLYP-D3(BJ)": 9.99, "CCSD(T)": 10.06}, {"member": "CoHF", "ωB97M-V": 11.22, "PBE0-D3(BJ)": 11.02, "r²SCAN-D4": 10.67, "B2GP-PLYP-D3(BJ)": 11.28, "CCSD(T)": 11.21}, {"member": "CoF2", "ωB97M-V": 11.48, "PBE0-D3(BJ)": 11.25, "r²SCAN-D4": 10.7, "B2GP-PLYP-D3(BJ)": 11.58, "CCSD(T)": 11.43}], "agreement": {"margin": 0.05, "all methods": {"on_each_member's_sign": {"agree": 3, "disagree": 0}, "on_each_pair's_order": {"agree": 2, "disagree": 0, "too_close_to_tell": 1}}, "PBE0-D3(BJ) against ωB97M-V": {"on_each_member's_sign": {"agree": 3, "disagree": 0}, "on_each_pair's_order": {"agree": 3, "disagree": 0}, "mean_difference": -0.223, "mean_absolute_difference_as_percent_of_the_mean_size": 2.0, "mean_absolute_difference_in_changes_between_members_as_percent_of_their_mean_size": 3.0}, "r²SCAN-D4 against ωB97M-V": {"on_each_member's_sign": {"agree": 3, "disagree": 0}, "on_each_pair's_order": {"agree": 2, "disagree": 0, "too_close_to_tell": 1}, "mean_difference": -0.54, "mean_absolute_difference_as_percent_of_the_mean_size": 4.9, "mean_absolute_difference_in_changes_between_members_as_percent_of_their_mean_size": 36.3}, "B2GP-PLYP-D3(BJ) against ωB97M-V": {"on_each_member's_sign": {"agree": 3, "disagree": 0}, "on_each_pair's_order": {"agree": 3, "disagree": 0}, "mean_difference": 0.00667, "mean_absolute_difference_as_percent_of_the_mean_size": 0.9, "mean_absolute_difference_in_changes_between_members_as_percent_of_their_mean_size": 17.8}, "CCSD(T) against ωB97M-V": {"on_each_member's_sign": {"agree": 3, "disagree": 0}, "on_each_pair's_order": {"agree": 3, "disagree": 0}, "mean_difference": -0.0433, "mean_absolute_difference_as_percent_of_the_mean_size": 0.4, "mean_absolute_difference_in_changes_between_members_as_percent_of_their_mean_size": 4.4}}}, {"quantity": "the adiabatic ionisation energy, in eV", "methods_and_checks": ["Single points in PySCF, in a triple-zeta basis with diffuse functions (quadruple zeta for CCSD(T)), on ωB97X-D3(BJ) structures, with a shared spin–orbit shift and, unless the value is vertical, zero-point energy. A member may never have been made. Each ion has the lowest form that any start reached. Other isomers weren't searched for, and may lie lower. The check that follows covers only the members that are marked as within it. On 23 measured adiabatic ionisation energies of transition metals' compounds (small oxides, carbonyls, Cp compounds and three monofluorides), ωB97M-V is off by a mean of 0.22 eV (2.9%), which passes the limit of 5% that was set beforehand, as do its trends."], "members": [{"member": "CoH2", "note": "CoH2⁺ has 1 new H–H contact at a bonding distance (0.79 Å). So this value isn't comparable with an intact ion's.", "ωB97M-V": 7.32, "PBE0-D3(BJ)": 7.43, "r²SCAN-D4": 7.53, "B2GP-PLYP-D3(BJ)": 7.08, "CCSD(T)": 7.47}, {"member": "CoHF", "note": "In ωB97M-V, CoHF⁺ is a mixture of spins (⟨S²⟩ is 2.19, against 2.00 for a pure triplet), and no energy is corrected for that.", "ωB97M-V": 10.51, "PBE0-D3(BJ)": 10.45, "r²SCAN-D4": 10.15, "B2GP-PLYP-D3(BJ)": 10.72, "CCSD(T)": 10.41}, {"member": "CoF2", "ωB97M-V": 11.25, "PBE0-D3(BJ)": 11.02, "r²SCAN-D4": 10.52, "B2GP-PLYP-D3(BJ)": 11.34, "CCSD(T)": 11.16}], "agreement": {"margin": 0.05, "all methods": {"on_each_member's_sign": {"agree": 3, "disagree": 0}, "on_each_pair's_order": {"agree": 3, "disagree": 0}}, "PBE0-D3(BJ) against ωB97M-V": {"on_each_member's_sign": {"agree": 3, "disagree": 0}, "on_each_pair's_order": {"agree": 3, "disagree": 0}, "mean_difference": -0.06, "mean_absolute_difference_as_percent_of_the_mean_size": 1.4, "mean_absolute_difference_in_changes_between_members_as_percent_of_their_mean_size": 8.7}, "r²SCAN-D4 against ωB97M-V": {"on_each_member's_sign": {"agree": 3, "disagree": 0}, "on_each_pair's_order": {"agree": 3, "disagree": 0}, "mean_difference": -0.293, "mean_absolute_difference_as_percent_of_the_mean_size": 4.5, "mean_absolute_difference_in_changes_between_members_as_percent_of_their_mean_size": 23.9}, "B2GP-PLYP-D3(BJ) against ωB97M-V": {"on_each_member's_sign": {"agree": 3, "disagree": 0}, "on_each_pair's_order": {"agree": 3, "disagree": 0}, "mean_difference": 0.02, "mean_absolute_difference_as_percent_of_the_mean_size": 1.9, "mean_absolute_difference_in_changes_between_members_as_percent_of_their_mean_size": 11.5}, "CCSD(T) against ωB97M-V": {"on_each_member's_sign": {"agree": 3, "disagree": 0}, "on_each_pair's_order": {"agree": 3, "disagree": 0}, "mean_difference": -0.0133, "mean_absolute_difference_as_percent_of_the_mean_size": 1.2, "mean_absolute_difference_in_changes_between_members_as_percent_of_their_mean_size": 6.4}}}, {"quantity": "the adiabatic electron affinity, in eV", "methods_and_checks": ["Single points in PySCF, in a triple-zeta basis with diffuse functions (quadruple zeta for CCSD(T)), on ωB97X-D3(BJ) structures, with a shared spin–orbit shift and, unless the value is vertical, zero-point energy. A member may never have been made. Each ion has the lowest form that any start reached. Other isomers weren't searched for, and may lie lower. The check that follows covers only the members that are marked as within it. On 36 measured adiabatic electron affinities of transition metals' compounds (mostly oxides and carbonyls, with only two halides), ωB97M-V is off by a mean of 0.20 eV (9.8%), which passes the limit of 12% that was set beforehand, as do its trends."], "members": [{"member": "CoH2", "ωB97M-V": 1.46, "PBE0-D3(BJ)": 1.36, "r²SCAN-D4": 1.66, "B2GP-PLYP-D3(BJ)": 1.57, "CCSD(T)": 1.37}, {"member": "CoHF", "note": "In the reference determinant of B2GP-PLYP-D3(BJ), CoHF⁻ is a mixture of spins (⟨S²⟩ is 2.42, against 2.00 for a pure triplet), which makes B2GP-PLYP-D3(BJ) less sure.", "ωB97M-V": 1.65, "PBE0-D3(BJ)": 1.54, "r²SCAN-D4": 1.84, "B2GP-PLYP-D3(BJ)": 1.43, "CCSD(T)": 1.58}, {"member": "CoF2", "note": "In the reference determinant of CCSD(T), CoF2⁻ is a mixture of spins (⟨S²⟩ is 2.35, against 2.00 for a pure triplet), which makes CCSD(T) and B2GP-PLYP-D3(BJ) less sure.", "ωB97M-V": 1.95, "PBE0-D3(BJ)": 1.83, "r²SCAN-D4": 2.1, "B2GP-PLYP-D3(BJ)": 1.67, "CCSD(T)": 1.89}], "agreement": {"margin": 0.05, "all methods": {"on_each_member's_sign": {"agree": 3, "disagree": 0}, "on_each_pair's_order": {"agree": 2, "disagree": 1}}, "PBE0-D3(BJ) against ωB97M-V": {"on_each_member's_sign": {"agree": 3, "disagree": 0}, "on_each_pair's_order": {"agree": 3, "disagree": 0}, "mean_difference": -0.11, "mean_absolute_difference_as_percent_of_the_mean_size": 6.5, "mean_absolute_difference_in_changes_between_members_as_percent_of_their_mean_size": 4.1}, "r²SCAN-D4 against ωB97M-V": {"on_each_member's_sign": {"agree": 3, "disagree": 0}, "on_each_pair's_order": {"agree": 3, "disagree": 0}, "mean_difference": 0.18, "mean_absolute_difference_as_percent_of_the_mean_size": 10.7, "mean_absolute_difference_in_changes_between_members_as_percent_of_their_mean_size": 10.2}, "B2GP-PLYP-D3(BJ) against ωB97M-V": {"on_each_member's_sign": {"agree": 3, "disagree": 0}, "on_each_pair's_order": {"agree": 2, "disagree": 1}, "mean_difference": -0.13, "mean_absolute_difference_as_percent_of_the_mean_size": 12.1, "mean_absolute_difference_in_changes_between_members_as_percent_of_their_mean_size": 79.6}, "CCSD(T) against ωB97M-V": {"on_each_member's_sign": {"agree": 3, "disagree": 0}, "on_each_pair's_order": {"agree": 3, "disagree": 0}, "mean_difference": -0.0733, "mean_absolute_difference_as_percent_of_the_mean_size": 4.3, "mean_absolute_difference_in_changes_between_members_as_percent_of_their_mean_size": 6.1}}}, {"quantity": "the peak of the total cross section for ionisation by electrons, in Å²", "methods_and_checks": ["The binary-encounter-Bethe (BEB) model, on PySCF's Hartree–Fock orbitals with its threshold moved to DFT's ionisation energy, or on G₀W₀'s levels from ωB97X-D3(BJ). Both have core potentials beyond Ne. On 1 measured peak cross section of a transition metal's compound, BEB on Hartree–Fock's levels is off by 0.30 Å² (2.0%), but that is too few to judge."], "members": [{"member": "CoH2", "BEB on Hartree–Fock's levels": 4.44, "BEB on G₀W₀'s levels": 4.78}, {"member": "CoHF", "BEB on Hartree–Fock's levels": 4.64, "BEB on G₀W₀'s levels": 5.21}, {"member": "CoF2", "BEB on Hartree–Fock's levels": 4.99, "BEB on G₀W₀'s levels": 5.96}], "agreement": {"BEB on G₀W₀'s levels against BEB on Hartree–Fock's levels": {"on_each_member's_sign": {"agree": 3, "disagree": 0}, "on_each_pair's_order": {"agree": 3, "disagree": 0}, "mean_difference": 0.627, "mean_absolute_difference_as_percent_of_the_mean_size": 13.4, "mean_absolute_difference_in_changes_between_members_as_percent_of_their_mean_size": 114.5}}}, {"quantity": "the mean static electronic polarisability, in Å³", "methods_and_checks": ["ωB97M-V without its VV10 term, in PySCF, with all electrons in x2c-TZVPPall and diffuse functions. The polarisability is the electronic part alone, from the dipole in small static fields. The check that follows covers only the members that are marked as within it. On 16 measured polarisabilities (of hydrides, halides, three metallocenes and OsO4), ωB97M-V is off by a mean of 0.31 Å³ (3.6%), which passes the limit of 6% that was set beforehand, as do its trends."], "members": [{"member": "CoH2", "ωB97M-V": 4.86}, {"member": "CoHF", "ωB97M-V": 4.11}, {"member": "CoF2", "ωB97M-V": 3.31}]}]}